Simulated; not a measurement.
{"material": "amorphous SiO₂/largely crystalline HfO₂ with an oxide layer of 50% Ce and 50% Ge", "family": "dipole layers between amorphous silica and largely crystalline hafnia", "design": {"dopant": "Ge", "codopant": "Ce", "share": 50}, "added_cations_1e14_per_cm2": {"Ce": 3.63, "Ge": 3.63}, "method": "Learned potentials made this structure. NEP89 quenched the two films, and PET-MAD relaxed them, and then, with every mass set to 25 u, melted the middle of the stack at 5000 K, held it at 3200 K for 4.5 ps, cooled it to 1400 K in 9 ps and then to 100 K, and relaxed it. r²SCAN at 500 eV (PAW, Γ point, dipole correction) then relaxed it for up to 12 steps, towards 0.12 eV/Å. Atoms tagged 0 stayed where the potentials put them, and those tagged 2 moved as one body. The undoped stacks' and crystalline oxides' values were calculated beforehand in the DFT code, with the same PAW files. A threshold shift is the vacuum step of a blank, which is the same stack with a layer of HfO₂, less this stack's.", "check_against_measurements": "This method missed its check: for six elements, differences between mean shifts were 0.32 V off, where 0.25 was allowed and predicting no change gives 0.44. That supports a large change's direction, and not its size. The other quantities are unchecked. No measured shift was compared for Ce. No measured shift was compared for Ge.", "limits": "There is no silicon channel, gate metal or fixed charge, and the layer was put at the interface by hand. The potentials have no explicit long-range electrostatics. PET-MAD's energies favour large dipoles more than r²SCAN's do, so it probably exaggerates differences between layers. The slab's free faces can set its gap. The melt's height is fixed by an assumed volume for each oxide, which the added thickness mostly repeats.", "note": "This is one small glass. Its step scatters from glass to glass by 0.6 to 1.2 V, depending on the layer, so only the mean of many is a prediction. A state's shares are as the DFT code divides it among the atoms, and another division would give other shares.", "zero_of_the_shifts": "The blank only adds HfO₂ to HfO₂, which should shift nothing, yet its vacuum step lies 0.26 ± 0.05 V from that of the stack with no layer, for an unknown cause. So the zero of these shifts is unsure by about that much, and those from the blank were mostly more negative than the measured ones.", "threshold_shift_of_all_cells_V": {"mean": -0.392, "standard_error": 0.061, "cells": 122, "mean_from_the_stack_with_no_layer": -0.126}, "r2SCAN": {"vacuum_step_hafnia_less_silica_eV": -1.531, "slab_gap_eV": 1.583, "highest_filled_state_shares": {"O": 0.95, "Si": 0.0, "Hf": 0.04, "Ce": 0.0, "Ge": 0.0}, "lowest_empty_state_shares": {"O": 0.03, "Si": 0.0, "Hf": 0.0, "Ce": 0.97, "Ge": 0.0}, "threshold_shift_V": 0.783, "largest_force_left_eV_per_angstrom": 0.081, "dopants": {"Ce": {"effective_coordination_number": 4.04, "oxygen_bond_angstrom": 2.125, "share_of_its_oxygens_on_Si": 0.24, "share_of_its_oxygens_on_Hf": 0.65}, "Ge": {"effective_coordination_number": 3.97, "oxygen_bond_angstrom": 1.752, "share_of_its_oxygens_on_Si": 0.5, "share_of_its_oxygens_on_Hf": 0.29}}, "Si_O_Si_bridges": 42, "oxygens_on_one_Si": 12, "O_O_bonds": 0}, "structure_from_the_learned_potentials": {"cell_angstrom": [10.5, 10.5, 29.0], "elements": "O Si Si O Si Si O O O O O O O O Si Si O Si O O Si O Si O O O O O O O O O Si Si Si Si O Si O O O O O O O O O Si Si Si O O Si O Si Si Si O O Si O Si O O O O O O O O Si O O O O Hf O Hf Hf O O Hf O O Hf O O O O O O O O O Hf O O O O Hf Hf O Hf Hf Hf O O Hf O Hf O O Hf Hf Hf O Hf O Hf Hf O Hf O O O O O O O O O O O O Hf O O Hf O O Hf Hf O O Ce Ge O O O Ge O Ce O O Ge O O O O O O Ge O O Ce O Ce O", "tags": "001111010100100111101010100001111000001110011111100001000101111000001001212112212111211222221112121212211222212222211212111111122121111222211212111111111111111111111111", "positions_angstrom": [[3.792, 8.636, 7.631], [7.759, 6.128, 5.898], [9.752, 1.048, 9.391], [4.832, 9.672, 12.096], [10.456, 8.752, 8.884], [1.542, 10.252, 10.805], [2.529, 9.743, 5.702], [3.92, 5.251, 9.779], [0.84, 8.974, 7.505], [9.695, 7.334, 8.975], [9.82, 1.981, 8.034], [0.315, 0.647, 6.014], [0.914, 8.874, 10.21], [5.934, 2.507, 5.608], [5.158, 8.145, 8.372], [5.506, 0.588, 11.722], [7.69, 3.487, 11.776], [3.165, 1.221, 9.063], [4.292, 4.251, 12.053], [5.305, 6.587, 7.99], [2.071, 3.876, 14.35], [7.894, 6.068, 7.509], [5.35, 8.187, 11.672], [7.062, 10.428, 5.562], [6.478, 3.151, 9.539], [6.581, 5.103, 5.45], [7.075, 1.338, 7.76], [5.059, 8.904, 5.325], [7.426, 7.683, 5.489], [5.41, 8.28, 9.994], [1.546, 10.362, 12.401], [6.018, 0.637, 10.189], [7.308, 4.256, 10.413], [0.003, 4.905, 6.037], [1.467, 10.311, 6.787], [2.9, 5.617, 5.831], [6.392, 8.9, 7.63], [5.436, 4.038, 5.915], [2.615, 0.809, 14.661], [2.646, 8.88, 18.2], [8.76, 1.539, 10.582], [0.161, 3.307, 5.884], [8.515, 2.015, 5.711], [6.311, 5.475, 10.803], [1.519, 5.403, 14.313], [1.967, 3.085, 12.88], [2.935, 2.58, 9.999], [8.127, 1.946, 12.034], [6.078, 1.682, 8.968], [7.073, 1.446, 6.141], [10.377, 5.223, 7.636], [4.625, 1.343, 8.339], [3.629, 8.592, 5.995], [8.616, 4.909, 9.687], [6.535, 8.962, 5.991], [9.963, 1.967, 6.414], [4.356, 5.309, 8.255], [0.577, 8.108, 16.368], [9.2, 5.596, 5.316], [4.722, 5.497, 11.159], [3.017, 10.49, 10.136], [1.657, 10.135, 14.014], [9.41, 10.012, 8.943], [1.372, 5.433, 5.363], [4.016, 4.548, 5.244], [2.956, 5.472, 7.457], [5.168, 4.098, 7.531], [2.117, 0.875, 7.86], [8.895, 1.971, 13.469], [3.246, 7.139, 5.423], [9.157, 5.873, 8.489], [6.954, 0.852, 12.422], [4.362, 7.375, 23.756], [9.51, 3.807, 18.006], [0.864, 10.189, 23.711], [6.126, 10.403, 19.628], [4.412, 9.052, 20.057], [0.864, 3.57, 22.221], [4.364, 8.821, 22.234], [6.277, 6.501, 18.02], [6.116, 4.984, 21.739], [0.85, 7.739, 18.393], [4.438, 7.598, 16.144], [0.865, 6.322, 19.846], [4.363, 3.569, 22.223], [6.43, 7.989, 12.896], [6.186, 5.002, 15.409], [6.116, 10.234, 21.749], [0.863, 4.935, 23.696], [7.861, 10.189, 23.71], [7.866, 4.936, 23.696], [2.614, 4.983, 21.74], [7.887, 3.772, 20.039], [7.999, 2.771, 16.18], [2.673, 10.343, 19.587], [7.861, 2.131, 23.752], [6.154, 2.396, 14.23], [7.861, 7.376, 23.755], [6.106, 9.015, 18.127], [6.112, 6.231, 23.326], [7.832, 7.753, 18.51], [4.361, 2.129, 23.754], [0.864, 8.823, 22.236], [2.541, 5.112, 19.568], [7.83, 2.469, 18.285], [2.614, 2.455, 21.939], [9.614, 7.708, 21.944], [7.863, 8.822, 22.235], [9.612, 10.235, 21.754], [6.139, 5.197, 19.63], [6.112, 7.708, 21.943], [2.613, 10.236, 21.752], [9.613, 6.23, 23.326], [9.612, 0.988, 23.335], [2.613, 6.231, 23.326], [9.587, 9.032, 18.233], [9.623, 5.115, 19.639], [0.863, 2.131, 23.751], [9.723, 0.013, 19.613], [6.113, 0.984, 23.333], [2.394, 6.396, 17.767], [9.518, 9.632, 16.203], [4.381, 1.63, 12.189], [4.309, 1.08, 19.858], [0.831, 3.834, 20.03], [6.168, 3.784, 18.159], [8.013, 1.081, 19.779], [9.612, 2.456, 21.94], [4.367, 10.187, 23.708], [6.145, 1.273, 18.116], [4.364, 4.935, 23.696], [2.732, 3.649, 18.153], [0.872, 9.088, 20.086], [0.984, 1.06, 19.424], [4.435, 7.735, 18.215], [9.614, 4.983, 21.739], [6.111, 2.456, 21.94], [7.862, 3.57, 22.222], [2.614, 7.709, 21.944], [4.403, 3.821, 20.099], [4.491, 2.543, 18.46], [2.613, 0.986, 23.334], [7.823, 9.077, 20.101], [0.863, 7.375, 23.755], [2.329, 6.992, 15.448], [3.272, 2.874, 11.721], [7.857, 0.04, 15.27], [4.523, 2.47, 16.295], [3.664, 4.208, 14.624], [5.237, 3.621, 15.084], [3.011, 0.98, 17.583], [8.246, 5.267, 16.16], [9.236, 5.474, 14.692], [9.499, 6.481, 18.058], [7.717, 1.743, 14.793], [1.355, 3.088, 15.598], [2.365, 8.696, 14.227], [5.017, 10.271, 15.565], [7.866, 6.323, 19.986], [9.557, 0.94, 17.568], [0.222, 10.243, 14.754], [3.76, 0.871, 15.958], [4.301, 6.285, 19.63], [4.34, 6.904, 11.854], [6.192, 8.636, 15.032], [0.662, 0.986, 10.195], [0.889, 2.542, 17.633], [8.047, 8.092, 16.258]]}, "structure_after_r2SCAN": {"cell_angstrom": [10.5, 10.5, 29.0], "elements": "O Si Si O Si Si O O O O O O O O Si Si O Si O O Si O Si O O O O O O O O O Si Si Si Si O Si O O O O O O O O O Si Si Si O O Si O Si Si Si O O Si O Si O O O O O O O O Si O O O O Hf O Hf Hf O O Hf O O Hf O O O O O O O O O Hf O O O O Hf Hf O Hf Hf Hf O O Hf O Hf O O Hf Hf Hf O Hf O Hf Hf O Hf O O O O O O O O O O O O Hf O O Hf O O Hf Hf O O Ce Ge O O O Ge O Ce O O Ge O O O O O O Ge O O Ce O Ce O", "tags": "001111010100100111101010100001111000001110011111100001000101111000001001212112212111211222221112121212211222212222211212111111122121111222211212111111111111111111111111", "positions_angstrom": [[3.792, 8.636, 7.631], [7.759, 6.128, 5.898], [9.824, 1.013, 9.351], [4.957, 9.604, 12.084], [10.467, 8.72, 8.872], [1.625, 10.146, 10.742], [2.529, 9.743, 5.702], [3.947, 5.24, 9.783], [0.84, 8.974, 7.505], [9.68, 7.325, 8.981], [9.82, 1.981, 8.034], [0.315, 0.647, 6.014], [0.965, 8.787, 10.162], [5.934, 2.507, 5.608], [5.158, 8.145, 8.372], [5.692, 0.466, 11.636], [7.756, 3.388, 11.803], [3.181, 1.185, 9.044], [4.222, 4.247, 12.064], [5.305, 6.587, 7.99], [2.402, 3.482, 14.358], [7.894, 6.068, 7.509], [5.434, 8.117, 11.637], [7.062, 10.428, 5.562], [6.458, 3.089, 9.601], [6.581, 5.103, 5.45], [7.075, 1.338, 7.76], [5.059, 8.904, 5.325], [7.426, 7.683, 5.489], [5.427, 8.219, 9.983], [1.749, 10.158, 12.328], [6.101, 0.484, 10.078], [7.349, 4.18, 10.444], [0.003, 4.905, 6.037], [1.467, 10.311, 6.787], [2.9, 5.617, 5.831], [6.392, 8.9, 7.63], [5.436, 4.038, 5.915], [3.078, 0.488, 14.473], [3.157, 8.303, 17.91], [8.824, 1.594, 10.454], [0.161, 3.307, 5.884], [8.515, 2.015, 5.711], [6.338, 5.381, 10.861], [1.832, 5.002, 14.352], [2.19, 2.733, 12.905], [2.949, 2.518, 9.998], [8.264, 1.848, 11.943], [6.087, 1.638, 8.967], [7.073, 1.446, 6.141], [10.377, 5.223, 7.636], [4.625, 1.343, 8.339], [3.629, 8.592, 5.995], [8.612, 4.875, 9.672], [6.535, 8.962, 5.991], [9.963, 1.967, 6.414], [4.356, 5.309, 8.255], [1.069, 7.612, 16.129], [9.2, 5.596, 5.316], [4.747, 5.448, 11.164], [3.087, 10.417, 10.071], [2.065, 9.838, 13.878], [9.437, 9.985, 8.934], [1.372, 5.433, 5.363], [4.016, 4.548, 5.244], [2.956, 5.472, 7.457], [5.168, 4.098, 7.531], [2.117, 0.875, 7.86], [9.16, 1.709, 13.291], [3.246, 7.139, 5.423], [9.157, 5.873, 8.489], [7.19, 0.635, 12.245], [4.893, 6.703, 23.499], [10.014, 3.198, 17.785], [1.396, 9.517, 23.454], [6.643, 9.773, 19.37], [4.932, 8.391, 19.781], [1.395, 2.897, 21.964], [4.896, 8.149, 21.977], [6.757, 5.91, 17.8], [6.647, 4.312, 21.483], [1.357, 7.126, 18.151], [4.961, 7.092, 15.899], [1.378, 5.685, 19.587], [4.894, 2.896, 21.966], [6.626, 7.857, 12.727], [6.647, 4.515, 15.249], [6.647, 9.562, 21.493], [1.394, 4.263, 23.439], [8.392, 9.516, 23.454], [8.397, 4.264, 23.439], [3.145, 4.311, 21.483], [8.411, 3.138, 19.8], [8.479, 2.234, 15.996], [3.184, 9.711, 19.342], [8.392, 1.459, 23.495], [6.488, 1.908, 14.162], [8.392, 6.704, 23.498], [6.626, 8.422, 17.832], [6.644, 5.559, 23.069], [8.347, 7.124, 18.235], [4.893, 1.457, 23.497], [1.395, 8.15, 21.98], [3.08, 4.524, 19.334], [8.333, 1.86, 18.08], [3.145, 1.782, 21.682], [10.145, 7.036, 21.688], [8.395, 8.15, 21.978], [10.143, 9.563, 21.498], [6.657, 4.576, 19.388], [6.644, 7.036, 21.686], [3.144, 9.563, 21.495], [10.144, 5.557, 23.069], [10.143, 0.315, 23.078], [3.144, 5.558, 23.069], [10.099, 8.424, 18.008], [10.132, 4.502, 19.381], [1.395, 1.459, 23.494], [10.197, -0.63, 19.408], [6.644, 0.311, 23.076], [2.96, 5.85, 17.539], [9.981, 9.144, 16.04], [4.699, 1.649, 12.054], [4.826, 0.427, 19.637], [1.344, 3.179, 19.748], [6.67, 3.176, 17.938], [8.495, 0.445, 19.575], [10.144, 1.784, 21.684], [4.899, 9.515, 23.451], [6.653, 0.666, 17.886], [4.896, 4.262, 23.44], [3.258, 3.071, 17.96], [1.4, 8.423, 19.829], [1.472, 0.4, 19.242], [4.936, 7.116, 18.004], [10.145, 4.311, 21.482], [6.643, 1.783, 21.683], [8.393, 2.898, 21.965], [3.145, 7.037, 21.687], [4.936, 3.2, 19.875], [5.005, 1.931, 18.278], [3.144, 0.314, 23.077], [8.341, 8.425, 19.836], [1.395, 6.703, 23.498], [2.833, 6.637, 15.201], [3.421, 2.753, 11.674], [8.299, -0.465, 15.046], [4.944, 1.98, 16.164], [4.011, 3.791, 14.617], [5.616, 3.186, 14.992], [3.466, 0.416, 17.402], [8.831, 4.656, 15.758], [9.454, 5.063, 14.142], [10.033, 5.873, 17.773], [8.076, 1.244, 14.623], [1.685, 2.66, 15.56], [2.78, 8.399, 14.028], [5.433, 9.78, 15.382], [8.402, 5.688, 19.707], [10.0, 0.355, 17.405], [0.694, 9.926, 14.725], [4.206, 0.399, 15.773], [4.821, 5.662, 19.418], [4.407, 6.858, 11.889], [6.675, 8.165, 14.931], [0.71, 0.886, 10.201], [1.386, 1.957, 17.57], [8.553, 7.563, 16.026]]}, "run_times": ["melt and quench of 2 cells with the learned potential PET-MAD, 64 runs (168 atoms): 2,917 to 5,629 s each on 4 vCPUs (AMD EPYC, Intel Xeon).", "r²SCAN relaxation, 128 runs (168 atoms): 474 to 12,619 s each on 16 vCPUs (AMD EPYC, Intel Xeon).", "HSE06 single point, 4 runs (168 atoms): 518 to 1,249 s each on 16 vCPUs (AMD EPYC, Intel Xeon)."]}